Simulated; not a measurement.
{"formula": "MgAg3ZnAl", "space_group": "Cmcm", "property": "plasma frequency and Fermi velocity", "method": {"name": "r²SCAN", "program": "The DFT code and BoltzTraP2 26.3.1", "known_error": "In our tests on 28 metals, its plasma frequencies missed the measured ones by 13% in the median and were mostly too high, most of all in the magnets Fe and FeSn, at 1.7 and 2.6 times the measured."}, "notes": ["BoltzTraP2 interpolated the bands from 3292 irreducible k-points. The sums over the Fermi surface are at 300 K, without spin–orbit coupling. The plasma frequency is Drude's, unscreened. All electrons are taken to have one mean free path λ, which isn't calculated. Correlations that make electrons heavier are left out."], "caution": "The crystal's structure or ground state is in some doubt; see the notes after the results.", "structure": {"cell": {"a": 4.032, "b": 11.956, "c": 8.24}, "sites": [["Mg", "4c", 0, 0.1765, 0.25], ["Ag", "4c", 0, 0.8478, 0.25], ["Ag", "8f", 0, 0.3417, 0.505], ["Zn", "4c", 0, 0.5023, 0.25], ["Al", "4a", 0, 0, 0]], "relaxed_in": "r²SCAN", "starting_structure": "a calculated one from the Alexandria database"}, "values": {"plasma_frequency_eV": 7.54, "rms_fermi_velocity_1e5_m_per_s": 12.0, "resistivity_times_mean_free_path_1e-16_ohm_m2": 10.7, "lowest_plasma_frequency_eV": 7.45, "highest_plasma_frequency_eV": 7.67, "resistivity_times_mean_free_path_along_best_axis_1e-16_ohm_m2": 10.4, "resistivity_times_mean_free_path_along_worst_axis_1e-16_ohm_m2": 10.9}, "ground_state": {"method": "r²SCAN", "program": "dft", "energy_above_hull_meV_per_atom": 33, "magnetic_order": "none"}, "notes_on_the_results": {"notes": ["The plasma frequency is 7.67 eV along a, 7.51 along c and 7.45 along b, with a root mean square of 7.54. On their own k-mesh, these sums have 0.25 states per eV and atom at the Fermi level.", "The resistivity times λ is 10.4 × 10⁻¹⁶ Ω m² along a, 10.9 along c and 10.9 along b, with a harmonic mean of 10.7.", "The remaining notes are on the crystal's structure and ground state.", "The crystal's relaxation moved far from the starting structure."]}, "run_times": {"this_property": ["r²SCAN single point with band energies, 13 runs (12 atoms, 240 k-points): from 10 s (bands at 81 k-points) to 23 s (bands at 320 k-points) on 16 vCPUs (AMD EPYC), summing to 4.3 min.", "BoltzTraP2, band interpolation and Boltzmann transport, 4 runs (12 atoms, 7 bands): from 18 s (81 irreducible k-points) to 28 s (484 irreducible k-points) on 4 vCPUs (AMD EPYC), summing to 91 s.", "BoltzTraP2, band interpolation and Boltzmann transport (12 atoms, 7 bands, 3,292 irreducible k-points): 45 s on 32 vCPUs (AMD EPYC).", "Together these used 99 vCPU-minutes."]}}